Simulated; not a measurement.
{"formula": "Co2NiRh5", "space_group": "I4/mmm", "property": "plasma frequency and Fermi velocity", "method": {"name": "r²SCAN", "program": "The DFT code and BoltzTraP2 26.3.1", "known_error": "In our tests on 28 metals, its plasma frequencies missed the measured ones by 13% in the median and were mostly too high, most of all in the magnets Fe and FeSn, at 1.7 and 2.6 times the measured."}, "notes": ["BoltzTraP2 interpolated the bands from 1183 irreducible k-points. The sums over the Fermi surface are at 300 K, without spin–orbit coupling. The plasma frequency is Drude's, unscreened. All electrons are taken to have one mean free path λ, which isn't calculated. Correlations that make electrons heavier are left out.", "These are the figures of the magnetic order that is given, and can change much with that order.", "The remaining notes are on the crystal's structure and ground state.", "r²SCAN puts the magnetic metals Cr, Fe and Co too low in energy beside many of their compounds, so one that has been made can seem unstable, most of all where that element is among its competing phases.", "r²SCAN can give a metal moments that are too large, or that the real one lacks, and can choose the wrong order."], "caution": "The crystal's structure or ground state is in some doubt; see the notes after the results.", "values": {"plasma_frequency_eV": 6.3, "rms_fermi_velocity_1e5_m_per_s": 4.83, "resistivity_times_mean_free_path_1e-16_ohm_m2": 6.54, "lowest_plasma_frequency_eV": 6.21, "highest_plasma_frequency_eV": 6.48, "resistivity_times_mean_free_path_along_best_axis_1e-16_ohm_m2": 6.07, "resistivity_times_mean_free_path_along_worst_axis_1e-16_ohm_m2": 6.8, "spin_polarisation_of_current_percent": -12}, "structure": {"cell": {"a": 5.33, "c": 7.299}, "sites": [["Co", "4c", 0, 0.5, 0], ["Ni", "2a", 0, 0, 0], ["Rh", "2b", 0, 0, 0.5], ["Rh", "8f", 0.25, 0.25, 0.25]], "relaxed_in": "r²SCAN", "starting_structure": "a calculated one from the Alexandria database"}, "ground_state": {"method": "r²SCAN", "program": "dft", "energy_above_hull_meV_per_atom": 41, "magnetic_order": "ferromagnetic"}, "notes_on_the_results": {"notes": ["The plasma frequency is 6.21 eV in the ab plane and 6.48 along c, with a root mean square of 6.30.", "The resistivity times λ is 6.80 × 10⁻¹⁶ Ω m² in the ab plane and 6.07 along c, with a harmonic mean of 6.54.", "The mean plasma frequency is 4.17 eV for the majority spin and 4.72 eV for the minority spin, which add in squares. In these sums the two spins have 0.31 and 0.53 states per eV and atom, with root-mean-square velocities of 5.27 and 4.56 × 10⁵ m/s. With one relaxation time, the current's spin polarisation is 12%, in favour of the minority spin.", "The remaining notes are on the crystal's structure and ground state.", "The ground state leaves out spin–orbit coupling, which is strong on Rh, and can change or remove the moments, and with them the order and any gap."]}, "run_times": {"this_property": ["r²SCAN single point with band energies, 9 runs (8 atoms, 10×10×10 k-mesh, spin-polarised): from 14 s to 45 s (both of those: bands at 394 k-points) on 16 vCPUs, summing to 4.3 min.", "BoltzTraP2, band interpolation and Boltzmann transport, 4 runs (8 atoms, 30 bands): from 21 s (75 irreducible k-points) to 36 s (1,183 irreducible k-points) on 4 vCPUs (AMD EPYC), summing to 1.7 min.", "Together these used 75 vCPU-minutes."]}}